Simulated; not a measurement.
{"formula": "NaVO3", "space_group": "C2/c", "property": "relaxed structure and ground state", "method": {"name": "vdW-DF-cx", "program": "VASP 6.6.1", "in_general": "The crystal is relaxed with density functional theory in VASP, a plane-wave PAW code, using vdW-DF-cx, a nonlocal van der Waals functional, with spin. DFT starts from a learned potential's guess (PET-MAD or PET-OMat) where that lies near the starting structure, and from the starting structure too where the guess goes far. A few collinear magnetic orders are tried wherever a moment survives, and the relaxation keeps the starting symmetry unless such an order lowers it. All this is at 0 K, for perfectly ordered crystals, without zero-point energy, spin–orbit coupling or a Hubbard U. VASP gives the energies, forces and stresses, and our own optimiser moves the atoms and the cell, with the stress corrected for the finite cutoff.", "caveats": ["It was published in Cc, but has C2/c within 0.1 Å."]}, "values": {"volume_Å3_per_atom": 14.16, "density_g_per_cm3": 2.86, "formation_energy_eV_per_atom": -2.378, "band_gap_eV": 3.22, "least_direct_gap_eV": 3.25, "magnetic_order": "none"}, "structure": {"cell": {"a": 10.667, "b": 9.533, "c": 5.892, "beta": 108.97}, "sites": [["Na", "4e", 0, 0.0885, 0.25], ["Na", "4e", 0, 0.7121, 0.25], ["V", "8f", 0.2078, 0.4109, 0.2353], ["O", "8f", 0.1284, 0.1003, 0.6671], ["O", "8f", 0.1435, 0.2534, 0.173], ["O", "8f", 0.1481, 0.493, 0.4572]], "relaxed_in": "vdW-DF-cx", "starting_structure": "a measured one from the Crystallography Open Database", "before_relaxation": {"space_group": "Cc", "cell": {"a": 10.494, "b": 9.434, "c": 5.863, "beta": 108.8}, "sites": [["Na", "4a", 0, 0.088, 0], ["Na", "4a", 0, 0.295, 0.5], ["V", "4a", 0.2076, 0.4102, 0.9887], ["V", "4a", 0.2925, 0.0897, 0.5109], ["O", "4a", 0.127, 0.099, 0.414], ["O", "4a", 0.143, 0.252, 0.933], ["O", "4a", 0.147, 0.494, 0.213], ["O", "4a", 0.352, 0.008, 0.292], ["O", "4a", 0.356, 0.247, 0.574], ["O", "4a", 0.373, 0.399, 0.085]]}}, "measured": ["Measured at an unlisted temperature, in space group Cc: a = 10.494 Å, b = 9.434 Å, c = 5.863 Å and β = 108.80° (Ferroelectrics 9, 49, 1975; COD 1536810). The relaxed volume is 3.1% larger. The relaxed crystal is more symmetric than the measured one: its cell's shape differs by strains of up to 0.6%, and its atoms are displaced by up to 0.07 Å."], "notes_on_the_results": {"notes": ["Relaxed NaVO₃: space group C2/c, 20 atoms in the primitive cell, 14.16 Å³ per atom, 2.86 g/cm³", "The crystal began in space group Cc with 20 atoms in the primitive cell, and ended within 0.03 Å of this higher symmetry.", "Neighbours: Na1 has 6 O (2 at 2.34, 2 at 2.40 and 2 at 2.41 Å) [NaO₆ octahedron, angles 83 to 96°]. Na2 has 6 O (2 at 2.40, 2 at 2.49 and 2 at 2.66 Å). V has 4 O at 1.64 to 1.81 Å [VO₄ tetrahedron, uneven bonds, angles 105 to 112°]. O1 has 1 V at 1.66 Å and 3 Na (2 at 2.40 and 1 at 2.41 Å). O2 has 1 V at 1.64 Å and 2 Na at 2.34 and 2.49 Å. O3 has 2 V at 1.80 and 1.81 Å (141° apart) and 1 Na at 2.66 Å. The shortest Na–V distance is 3.22 Å, Na–Na 3.40 Å and V–V 3.40 Å.", "DFT ends in this structure both from the starting structure and from a learned potential's guess.", "Formation energy: −2.378 eV per atom, from bcc Na (space group Im-3m), bcc V (space group Im-3m) and O₂ molecules.", "Magnetism: no moments survive from a start with parallel spins.", "Band gap (vdW-DF-cx): 3.22 eV, indirect, from Γ to a point near k = (0.65, 0, −0.19). The least direct gap is 3.25 eV, at a point near k = (0.18, 0, −0.22). Here k is in the reciprocal axes of the conventional cell."]}, "run_times": {"this_calculation": ["VASP, vdW-DF-cx single point, 2 runs (20 atoms, 18 k-points, spin-polarised, light settings): 78 to 88 s each on 32 vCPUs (AMD EPYC).", "The learned potential PET-OMat, finite-difference Hessian to precondition DFT's relaxation, 3 runs (20 atoms): 9 to 12 s each on 4 vCPUs (AMD EPYC), summing to 33 s.", "VASP, vdW-DF-cx relaxation, 3 runs (20 atoms): from 3.8 min (75 k-points, 3 steps) to 6.6 min (18 k-points, 8 steps) on 32 vCPUs (AMD EPYC), summing to 16 min.", "VASP, vdW-DF-cx single point with band energies (20 atoms, 36 k-points, bands at 118 k-points): 3.8 min on 32 vCPUs (AMD EPYC).", "Together these used 12 vCPU-hours."]}}